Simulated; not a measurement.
{"formula": "BaCuIrO6", "space_group": "C2", "property": "a calculation that gave no result", "of": {"calculation": "magnetocrystalline anisotropy", "settings": {"functional": "r2SCAN", "self-consistent": false}}, "method": {"name": "magnetocrystalline anisotropy, for the crystal as relaxed in r²SCAN", "program": "dft"}, "notes": ["The remaining notes are on the crystal's structure and ground state.", "r²SCAN binds monovalent Cu in oxides too weakly against divalent Cu and the metal, by about 0.1 eV for each Cu atom in our test against measurement. So it makes Cu₂O unstable against CuO and Cu, though the real one is stable.", "The magnetic orders were compared without spin–orbit coupling, which is strong on Ir, and can change which is lowest.", "r²SCAN can choose the wrong magnetic order, or give one to a crystal that really has none."], "caution": "The crystal's structure or ground state is in some doubt; see the notes after the results.", "structure": {"cell": {"a": 5.481, "b": 8.625, "c": 5.624, "beta": 94.76}, "sites": [["Ba", "2a", 0, 0, 0], ["Cu", "2b", 0, 0.7003, 0.5], ["Ir", "2b", 0, 0.358, 0.5], ["O", "4c", 0.1158, 0.5404, 0.6852], ["O", "4c", 0.1589, 0.2459, 0.7319], ["O", "4c", 0.1979, 0.8469, 0.661]], "relaxed_in": "r²SCAN", "starting_structure": "a calculated one from the Alexandria database"}, "ground_state": {"method": "r²SCAN", "program": "dft", "energy_above_hull_meV_per_atom": 76, "magnetic_order": "antiferromagnetic"}, "notes_on_the_results": {"notes": ["The anisotropy is not settled, since second variation couldn't be solved, and self-consistent runs alone aren't made for an order of so low a symmetry. The finest k-mesh has 72 points, with a smearing of 0.05 eV.", "The remaining notes are on the crystal's structure and ground state.", "Without a U, the gap in r²SCAN of a compound with moments on an open d shell can be several times too narrow."]}, "run_times": {"this_calculation": ["r²SCAN single point with force-theorem magnetic anisotropy, stopped by an error (18 atoms, 72 k-points, spin-polarised): 1.8 min on 16 vCPUs (AMD EPYC).", "r²SCAN single point (18 atoms, 72 k-points, spin-polarised): 29 s on 16 vCPUs (AMD EPYC).", "pymatgen, Ewald sums of magnetic dipoles: 1 s on 4 vCPUs (AMD EPYC).", "Together these used 36 vCPU-minutes."]}}